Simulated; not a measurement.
{"material": "amorphous Al₆₈La₁₅Si₉Y₈ oxide", "family": "silicate, aluminate and oxynitride glasses", "design": {"Al": 68, "Mg": 0, "Sr": 0, "La": 15, "Y": 8, "Sc": 0, "Ta": 0, "Ti": 0, "nitrogen": 0}, "nominal_atomic_percent": {"Al": 26.72, "La": 5.89, "Si": 3.54, "Y": 3.14, "O": 60.71}, "method": "A learned potential (a NEP fitted to r²SCAN) cooled 16 melts of about 400 atoms from 3306 K at 7 K/ps in LAMMPS. Anions were kept from pairing in the melts, and any percentage of N in the name is of the anions. The densities and neighbours are the potential's, at 300 K, over the 16 that stayed amorphous. The mean coordination counts the anions around a cation, which lie within 2.4 Å of Al, 3.2 Å of La, 2.1 Å of Si and 3 Å of Y. The neighbours are counted in the same way. The rest are means over small cells, which the potential quenched faster. r²SCAN in the DFT code relaxed the atoms without spin, in a cell whose volume the potential had set, and HSE06 was run on the result. A gap lies between a cell's highest filled and lowest empty levels at Γ, so tail and defect states count. The formation energy is from the elements' crystals and O₂ and N₂ molecules, with no correction. The quench is many orders of magnitude faster than any real melt's, and the glass has no hydrogen or pores, so a deposited film may be denser or lighter. This composition may crystallise or unmix when it is really melted.", "check_against_measurements": {"summary": "This method's density was compared with 56 measurements on bulk silicate, aluminate and oxynitride glasses, of which 23 were new after the potential's last refit. It was 4% low on average and 11% low at worst, in the only glass with Ta, and a change between two glasses was off by 3.7% (root mean square). Only one glass had Ti, and every one with nitrogen also had Mg, Sr, Sc, Y or La. The number density is the same quantity over the known mean mass, so it has the same errors. No deposited film was compared, and nor was any gap, formation energy or coordination number.", "properties": {"density": {"bar": "met", "least_change_taken_as_resolved": "8%"}, "number density": {"bar": "met", "least_change_taken_as_resolved": "8%"}}}, "density_g_per_cm3": {"mean": 3.71, "standard_error": 0.011}, "atoms_per_nm3": {"mean": 77.29, "standard_error": 0.255}, "mean_coordination": {"mean": 4.902, "standard_error": 0.014}, "formation_energy_ev_per_atom": {"mean": -3.267, "standard_error": 0.006}, "r2scan_gap_ev": {"mean": 4.299, "standard_error": 0.061}, "hse06_gap_ev": {"mean": 5.379, "standard_error": 0.054}, "each_glass_density_g_per_cm3": [3.736, 3.703, 3.754, 3.691, 3.706, 3.698, 3.702, 3.742, 3.698, 3.642, 3.727, 3.649, 3.752, 3.794, 3.736, 3.628], "neighbours": {"Al": {"O": {"number": 4.277, "distance_angstrom": 1.803}}, "La": {"O": {"number": 7.349, "distance_angstrom": 2.592}}, "Si": {"O": {"number": 4.0, "distance_angstrom": 1.634}}, "Y": {"O": {"number": 6.629, "distance_angstrom": 2.379}}}, "small_cells": {"asked": 6, "relaxed": 6, "with_hse06": 6, "whose_relaxation_ended_early": 0, "with_crystalline_order": 0}, "run_times": ["a learned potential's quench at 7 K/ps in LAMMPS, 4 melts to a run, 4 runs (397 to 402 atoms): 4,722 to 5,961 s each on 4 vCPUs (AMD EPYC).", "a learned potential's quench of 6 small cells in LAMMPS (79 atoms): 368 s on 4 vCPUs (AMD EPYC).", "r²SCAN relaxation, 6 runs (79 to 81 atoms): 29 to 108 s each on 16 vCPUs (AMD EPYC, Intel Xeon).", "r²SCAN single point, 6 runs (79 to 81 atoms): 6 to 14 s each on 16 vCPUs (AMD EPYC, Intel Xeon).", "HSE06 single point, 6 runs (79 to 81 atoms): 22 to 42 s each on 16 vCPUs (AMD EPYC, Intel Xeon)."]}